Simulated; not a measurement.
{"formula": "Co(NH3)3(CN)3", "space_group": "R-3", "property": "Bader charges", "method": {"name": "r²SCAN+rVV10, with Bader's analysis of the density", "program": "our DFT code", "known_error": "In our tests on over 100 crystals, our DFT code's and VASP's mean charges of an element differed by 0.01 e in the median, and by about 0.3 e at most, in perchlorates, where our DFT code's match a calculation with all the electrons."}, "notes": ["Sites are numbered by element in the order of the structure's list, and are given only where an element's atoms differ by 0.05 e or more.", "A Bader charge is not an oxidation state: in a salt it's usually smaller, and in an alloy it also counts how the atoms share the space.", "Our own script averages the atoms' charges, and gives any maximum of the density on a bond between two like atoms of a non-metal or metalloid to those atoms.", "The remaining notes are on the crystal's structure and ground state.", "In a crystal of molecules, the gap in r²SCAN+rVV10 was typically 35 to 45% narrower than by G₀W₀ in our tests.", "r²SCAN puts the magnetic metals Cr, Fe and Co too low in energy beside many of their compounds, so this crystal's energy above the hull may be too high."], "structure": {"cell": {"a": 10.746, "c": 10.573}, "sites": [["Co", "3a", 0, 0, 0], ["Co", "3b", 0, 0, 0.5], ["C", "18f", 0.0144, 0.1495, 0.1006], ["N", "18f", 0.0249, 0.1595, 0.6081], ["N", "18f", 0.0249, 0.2424, 0.1646], ["H", "18f", 0.0111, 0.7779, 0.4337], ["H", "18f", 0.0307, 0.8755, 0.3091], ["H", "18f", 0.0983, 0.871, 0.6331]], "relaxed_in": "r²SCAN+rVV10", "starting_structure": "a measured one from the Crystallography Open Database"}, "values": {"mean_charges_e": {"Co": 1.16, "C": 0.87, "N": -1.3, "H": 0.45}, "charges_of_unlike_sites_e": {"Co1": 1.01, "Co2": 1.32, "N1": -1.14, "N2": -1.46, "H1": 0.48, "H2": 0.43, "H3": 0.43}, "mean_basin_volumes_Å3": {"Co": 7.8, "C": 10.3, "N": 17.9, "H": 3.3}}, "ground_state": {"method": "r²SCAN+rVV10", "program": "our DFT code", "energy_above_hull_meV_per_atom": 64, "magnetic_order": "none"}, "run_times": {"this_property": ["Our DFT code, r²SCAN+rVV10 single point with Bader charges (38 atoms, 128 k-points): 18 s on 16 vCPUs (Intel Xeon)."]}}